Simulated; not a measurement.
{"formula": "HoICl2", "space_group": "C2/m", "property": "orbital make-up of the electronic states", "method": {"name": "r²SCAN+rVV10, with Löwdin's projections of the states", "program": "our DFT code", "known_error": "In our tests on 61 crystals, our DFT code and VASP agreed within 0.05 eV on a centre and 1 point on a share nine times in ten, but another choice of orbitals often changes a share by 10 to 60% of itself, and typically moves a centre by 0.1 eV, or by 0.3 for an early metal's d and 0.7 for a metal's p."}, "notes": ["Our DFT code projects the states on free atoms' orbitals, made orthogonal by Löwdin's method, and our own script averages over energy, so counts and shares are approximate.", "A shell's centre is the mean energy of the middle 80% of its filled states, over all its element's atoms, and its marks are the means around their 10% and 90% points. Its count includes its share of the bonds, so a formally empty shell has one too.", "Energies are from the valence-band top, and states are counted down to −17 eV. A shell may have gaps between its marks, so its centre is a mean and needn't be a level. Weight in a distant band can pull a mark far out, and the centre too.", "The shares of the highest filled and the lowest empty state are means over any states that are degenerate with them. Those within 0.3 eV can differ, since a flatter band nearby can outweigh that state.", "The rest of the states lies in shells that aren't named, such as most elements' outer s, or in no orbital, as between the atoms. Most metals' empty p shells aren't projected on, so their neighbours' counts and shares take in part of that weight.", "The d shell of Ho is wide enough to take in part of the neighbours' states, so its weight in the filled states can be too high.", "These states are calculated without spin–orbit coupling, which would split I 5p.", "The remaining notes are on the crystal's structure and ground state.", "Ho is calculated as trivalent, with its 4f electrons held in the core, so their moment and levels are left out. Its PAW file is pslibrary's, regenerated with an added f projector that was set by agreement with VASP.", "The gap in r²SCAN+rVV10 is usually too narrow, but the 4f levels that are left out, above all Pr's and Tb's, can really lie inside a wide gap, and make the real one narrower still.", "With spin–orbit coupling a gap in r²SCAN+rVV10 is usually too narrow, so it needn't be nearer the real one than the gap without.", "The ground state's values with spin–orbit coupling are our DFT code's without it, plus the changes that VASP finds in r²SCAN, since our DFT code can't add it with our PAW files that hold 4f electrons in the core."], "caution": "The crystal's structure or ground state is in some doubt; see the notes after the results.", "structure": {"cell": {"a": 6.681, "b": 12.775, "c": 6.441, "beta": 101.29}, "sites": [["Ho", "4g", 0, 0.1687, 0], ["I", "4i", 0.2228, 0, 0.2777], ["Cl", "8j", 0.2223, 0.3112, 0.2333]], "relaxed_in": "r²SCAN+rVV10", "starting_structure": "a calculated one, made by putting other elements into a structure from the Materials Project or the Crystallography Open Database and relaxing it with the learned potential PET-OMat"}, "values": {"filled_shells": {"Ho 5d": {"electrons_per_atom": 1.7, "centre_eV": null, "lower_mark_eV": null, "upper_mark_eV": -0.7}, "I 5p": {"electrons_per_atom": 5.3, "centre_eV": -0.75, "lower_mark_eV": -2.1, "upper_mark_eV": -0.1}, "Cl 3p": {"electrons_per_atom": 5.4, "centre_eV": -2.39, "lower_mark_eV": -3.3, "upper_mark_eV": -1.3}}, "shares_within_0.3_eV_of_the_valence_band_top_percent": {"I 5p": 87, "Cl 3p": 7, "Ho 5d": 5, "the rest": 1}, "shares_within_0.3_eV_of_the_conduction_band_bottom_percent": {"Ho 5d": 81, "Cl 3p": 6, "I 5p": 6, "the rest": 7}, "shares_of_the_highest_filled_state_percent": {"I 5p": 91, "Ho 5d": 5, "Cl 3p": 4, "the rest": 1}, "shares_of_the_lowest_empty_state_percent": {"Ho 5d": 80, "Cl 3p": 6, "I 5p": 6, "the rest": 8}}, "ground_state": {"method": "r²SCAN+rVV10", "program": "our DFT code", "energy_above_hull_meV_per_atom": 10, "magnetic_order_without_4f_moments": "none"}, "notes_on_the_results": {"notes": ["Part of Ho 5d lies far down, among the s bands, which pull its lower mark down to −13.4 eV, and can pull its centre too, which comes out at −3.52 eV, so neither is given as a value.", "The remaining notes are on the crystal's structure and ground state.", "The ground state's band edges weren't searched for again with spin–orbit coupling, so its gap with that may be too wide."]}, "run_times": {"this_property": ["Our DFT code, r²SCAN+rVV10 single point with density of states (8 atoms, 100 k-points, 900-point k-mesh for the density of states): 14 s on 16 vCPUs (AMD EPYC)."]}}